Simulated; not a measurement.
{"formula": "LaPu2N4", "space_group": "Cmc2_1", "property": "effective masses", "method": {"name": "r²SCAN without spin–orbit coupling or phonons, as the bare bands' conductivity masses, averaged over each edge's carriers at 300 K", "program": "The DFT code and BoltzTraP2 26.3.1"}, "notes": ["A carrier's mass is the harmonic mean over directions.", "The distance to the next band is the least at one k-point, among the states within 0.1 eV of the edge.", "A density-of-states mass is that of one band with both spins which would hold as many carriers.", "The moments are held in their order, which a real crystal may have lost at 300 K. Another order, even of nearly the same energy, can halve or double a heavy mass.", "In reality an actinide's 5f bands are much changed by spin–orbit coupling and by correlation, which are left out, so the figures for any edge that is made of them are only a rough guide.", "Coordinates of k are in the reciprocal axes of the conventional cell.", "The remaining notes are on the crystal's structure and ground state.", "A partly filled 5f shell has several states in r²SCAN, and a calculation can end in one that is up to 0.1 eV per atom above the lowest, with another gap and another ranking of the magnetic orders. An order of the 5f electrons can distort a crystal far more here than it really does: in our tests it strained a cubic one by 3.5%.", "r²SCAN puts the filled 5f levels of plutonium too high and the empty ones too low, so the real gap may be much wider than r²SCAN's.", "The ground state's two gaps alone don't show whether spin–orbit coupling has inverted the bands.", "r²SCAN can choose the wrong magnetic order, or give one to a crystal that really has none."], "caution": "Some of these results are doubtful; see the notes after them.", "structure": {"cell": {"a": 3.499, "b": 11.52, "c": 10.689}, "sites": [["La", "4a", 0, 0.1052, 0], ["Pu", "4a", 0, 0.3663, 0.1772], ["Pu", "4a", 0, 0.3667, 0.8141], ["N", "4a", 0, 0.0117, 0.2498], ["N", "4a", 0, 0.2681, 0.6367], ["N", "4a", 0, 0.2839, 0.3438], ["N", "4a", 0, 0.4498, 0.0082]], "relaxed_in": "r²SCAN", "starting_structure": "a calculated one from the Alexandria database"}, "values": {"electron_mass_mₑ": 1.2, "electron_masses_by_direction_mₑ": {"along c": 0.61, "along a": 1.9, "along b": 3.5}, "electron_density_of_states_mass_mₑ": 0.98, "effective_density_of_conduction_states_at_300_K_per_cm3": 2.4e+19, "conduction_bottom_at": "Γ", "distance_to_the_next_conduction_band_of_its_spin_eV": 0.19, "distance_to_the_conduction_bottom_of_the_other_spin_eV": 0.51, "hole_mass_mₑ": 3.2, "hole_masses_by_direction_mₑ": {"along b": 1.7, "along a": 3.7, "along c": 14}, "hole_density_of_states_mass_mₑ": 5.2, "effective_density_of_valence_states_at_300_K_per_cm3": 3e+20, "valence_top_at": "near k = (0.13, 0.98, 0.03)", "distance_to_the_next_valence_band_of_its_spin_eV": 0.0, "distance_to_the_valence_top_of_the_other_spin_eV": 0.51}, "ground_state": {"method": "r²SCAN", "program": "dft", "energy_above_hull_meV_per_atom": 0, "magnetic_order": "ferromagnetic"}, "notes_on_the_results": {"notes": ["Spin–orbit coupling, which is left out, takes much of r²SCAN's gap, so the real masses may be far from these, and even several times lighter.", "HSE06 puts the valence top at zone-boundary point k = (0, 1, 0), so the holes' masses may differ from these.", "The gap of these bands, 0.21 eV, is well under HSE06's, 0.95, so their edges may be other states than the real ones, or have other shapes.", "The remaining notes are on the crystal's structure and ground state.", "The crystal's relaxation began in space group Cmcm with 14 atoms in the primitive cell, and didn't keep that symmetry.", "The ground state's moments on plutonium are the spins alone, without the orbital moments that spin–orbit coupling brings. The real moments on plutonium, and their order, may be quite different, or they may vanish."], "on_the_method": {"known_error": "We have no test on magnets or on bands as narrow as its holes', whose masses depend strongly on the functional, and whose real carriers often hop as small polarons."}}, "run_times": {"this_property": ["r²SCAN single point with band energies, 7 runs (14 atoms, 192 k-points, spin-polarised): from 83 s (bands at 252 k-points) to 3.0 min (bands at 320 k-points) on 16 vCPUs, summing to 16 min.", "BoltzTraP2, band interpolation and Boltzmann transport (14 atoms, 10 bands, 572 irreducible k-points): 24 s on 4 vCPUs (Intel Xeon).", "Together these used 4.2 vCPU-hours."]}}